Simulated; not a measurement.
{"formula": "NbNiP", "space_group": "Pnma", "property": "dilute substitutional solute", "of": {"solute": "Cu"}, "method": {"name": "r²SCAN supercell, relaxed in a fixed cell and corrected for its strain", "program": "dft", "known_error": "In pure non-magnetic metals, plain r²SCAN missed 22 measured heats of solution by 0.13 eV on average and up to 0.5, 32 changes of volume by 0.6 Å³ and up to 3.8, with transition metals' the worst, and 18 bindings with a vacancy by 0.07 eV and up to 0.2, and all three heats at saturation were 0.3 to 0.7 eV too high; no compound was checked."}, "notes": ["One atom of Cu took the place of one of Ni or Nb or P in a supercell of 48 atoms that repeats every 9.3 Å, and the atoms were relaxed in the fixed cell. Each of three unlike sites was calculated."], "structure": {"cell": {"a": 6.115, "b": 3.577, "c": 7.057}, "sites": [["Nb", "4c", 0.0209, 0.25, 0.1667], ["Ni", "4c", 0.1508, 0.25, 0.5684], ["P", "4c", 0.2842, 0.25, 0.8791]], "relaxed_in": "r²SCAN", "starting_structure": "a calculated one from the Materials Project"}, "values": {"replaces": "Ni", "heat_of_solution_from_its_element_eV": 0.63, "chemical_potential_of_the_replaced_atom_for_that_heat_from_its_element_eV": -0.52, "heat_of_solution_at_saturation_eV": 0.63, "change_of_volume_Å3_per_solute_atom": 1.7}, "ground_state": {"method": "r²SCAN", "program": "dft", "energy_above_hull_meV_per_atom": 0, "magnetic_order": "none"}, "notes_on_the_results": {"notes": ["Its heat of solution on Ni is 0.63 eV, counted from fcc Cu (space group Fm-3m). That is for the growth of the host that favours the solute most, with a chemical potential, counted from the element at 0 K, of −0.52 eV for Ni, in equilibrium with solid NbP from the Materials Project. The heat would be 0.73 eV on Nb and 0.83 eV on P, in the growth that favours each. So those differences needn't be site preferences. The Cu prefers the site of Ni to that of P by 0.60 eV where the host is grown poorest in Ni, the site of Ni to that of Nb by 0.11 eV where it is poorest in Nb, and the site of P to that of Ni by 0.20 eV where it is poorest in P. None of the compounds of Cu that were calculated would form first in that growth, so the heat at saturation is the same. The higher the heat at saturation, the less dissolves.", "With the Cu on Ni, relaxing moves the nearest atoms: 4 P by 0.05 Å outwards. The Cu stays on the site, and as nearest neighbours has 4 P at 2.32 to 2.40 Å and 2 Ni at 2.71 Å. By the cell's stress and the host's bulk modulus, each atom of Cu would swell the crystal by 1.7 Å³, or 13% of a mean atom's volume. The Cu has next to no moment.", "On Nb the Cu would change the volume by −2.0 Å³, and has 5 P at 2.46 to 2.66 Å, 6 Ni at 2.66 to 2.85 Å and 2 Nb at 2.99 Å. On P it would change the volume by +1.8 Å³, and has 4 Ni at 2.39 to 2.42 Å and 5 Nb at 2.61 Å.", "No site between the atoms was calculated. Each cell was relaxed again after the Cu had been pushed 0.3 Å off its place, so that no symmetry could hold it. That gained no more than 0.02 eV. A lower form may still have been missed. Zero-point motion and the entropy of vibrations are left out."]}, "run_times": {"this_property": ["Choice of a supercell: 2 s on 16 vCPUs (AMD EPYC).", "r²SCAN single point, 9 runs: from 8 s (12 atoms, 864 k-points) to 2.0 min (48 atoms, 6×6×6 k-mesh) on 16 vCPUs (AMD EPYC), summing to 8.0 min.", "r²SCAN relaxation in a fixed cell, 9 runs (48 atoms, 3×3×3 k-mesh): from 27 s (5 steps) to 62 s (6 steps) on 16 vCPUs (AMD EPYC), summing to 6.0 min.", "Together these used 3.7 vCPU-hours.", "Its runs, timed or not, include those on the perfect crystal, but not any shared ones behind its elements' energies and its competing phases."]}}